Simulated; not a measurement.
{"molecule": "CdBr2", "what": "The cross section and rate for the ionisation of cadmium dibromide by electrons, with its polarisability, in the gas", "formula": "Br2Cd", "about": "Each species is calculated as one molecule in vacuum, in its lowest form found. Molecules are chosen to fill series, and some have never been made.", "series": ["The ions of MBr2, in the gas", "The ions of CdX2, in the gas"], "method": {"structure": "The lowest form found of the neutral, a singlet, from starts that the learned potential OrbMol-v2 proposed. It was relaxed in ωB97X-D3(BJ), in PySCF.", "cross_section": "The binary-encounter-Bethe (BEB) model of Kim and Rudd (Phys. Rev. A 50, 3954), a formula with no fitted constant, on the binding and kinetic energies of Hartree–Fock orbitals from PySCF 2.15.1. Those are in def2-TZVP. The level with the largest share (77%) of the orbital that ωB97X-D3(BJ)'s ion lacks is moved to ωB97M-V's vertical ionisation energy, as is any that lies above that, and the others keep Hartree–Fock's energies, which are often too deep. The rates depend strongly on those levels, so they're rougher than the peak. It's the total over all the ions that a collision gives, but leaves out excitation followed by autoionisation. Orbitals of like energies are listed together. Atoms beyond Ne have that basis uncontracted, and SBKJC core potentials, after Huo and Kim (Chem. Phys. Lett. 319, 576). Ionisation from those cores is left out.", "on_G₀W₀'s_levels": "The same sum, on ωB97X-D3(BJ)'s orbitals in that basis, with their binding energies from PySCF's G₀W₀ (density-fitted, by analytic continuation), and with no level moved. Each estimates a band of the photoelectron spectrum, without spin–orbit coupling, though beyond about 20 eV a real band often breaks up into satellites. Levels that DFT puts deeper than 40 eV only keep DFT's energies, and are marked so. A level's make-up is Löwdin's, in the free atoms' orbitals.", "dipole_and_polarisability": "ωB97M-V without its VV10 term, in PySCF, with all electrons in x2c-TZVPPall and diffuse functions. The polarisability is the electronic part alone, from the dipole in small static fields."}, "checks_against_measurements": ["On 13 measured peak cross sections of main-group molecules (etchants, CO2 and halides of Si, Ga, Ge and Sn), BEB on Hartree–Fock's levels is off by a mean of 1.54 Å² (20.6%), and it misses the limits that were set beforehand (20% in values, 50% in their differences, and 85% of those with the right sign). Its mean signed error is -9.8%, and its largest is 3.71 Å². Its differences between related molecules are 38% off, and 10 of the 11 that are clearly not zero have the right sign. On those 13, BEB on G₀W₀'s levels is off by 22.7%, and misses the limits too. On 7 more (alcohols, oxides of nitrogen and C2H2), which are too few to judge, the two are off by 12.5% and 20.6%, or 16.1% and 19.5% with a rough value for SiMe4.", "The rates, and the cross sections away from the peak, aren't checked.", "On 240 measured photoelectron bands up to 20 eV, of 50 small closed-shell molecules with no metal (matched in order), G₀W₀ is off by a mean of 0.24 eV (1.6%) and at most 1.0 eV, which passes the limit of 3% that was set beforehand. On 58 measured first bands of closed shells, many with heavy atoms, G₀W₀ is off by a mean of 0.15 eV (1.3%) and at most 0.5 eV, which passes the limit of 3% that was set beforehand. Radicals' aren't checked.", "On 16 measured polarisabilities (of hydrides, halides, three metallocenes and OsO4), ωB97M-V is off by a mean of 0.31 Å³ (3.6%), which passes the limit of 6% that was set beforehand, as do its trends. It had no case like this one, so this counts as unchecked."], "vertical_ionisation_energy_eV": {"ωB97M-V": 10.6, "PBE0-D3(BJ)": 10.16, "r²SCAN-D4": 9.98, "B2GP-PLYP-D3(BJ)": 10.59, "CCSD(T)": 10.58}, "Hartree–Fock_orbitals_[binding_eV,kinetic_eV,electrons]": [[11.1, 19.9, 4, "moved to the ionisation energy"], [11.5, 16.9, 4], [12.1, 19.5, 2], [12.9, 21.9, 2], [22.1, 96.2, 2], [22.4, 107.2, 8], [27.4, 13.6, 2], [28.0, 18.6, 2], [87.2, 82.2, 6], [131.5, 55.0, 2]], "BEB_cross_section_Å²": {"12 eV": 0.538, "15 eV": 2.66, "20 eV": 5.55, "30 eV": 9.0, "50 eV": 11.6, "70 eV": 11.9, "100 eV": 11.3, "200 eV": 8.79, "500 eV": 5.16, "1000 eV": 3.14}, "its_peak": {"eV": 66, "Å²": 11.9}, "BEB_rate_coefficient_for_Maxwellian_electrons_m³_per_s": {"kT = 2 eV": {"value": 3.7e-16, "with_the_methods'_highest_and_lowest_ionisation_energies": [3.7e-16, 4.7e-16]}, "kT = 3 eV": {"value": 3.1e-15, "with_the_methods'_highest_and_lowest_ionisation_energies": [3.1e-15, 3.7e-15]}, "kT = 5 eV": {"value": 2e-14, "with_the_methods'_highest_and_lowest_ionisation_energies": [2e-14, 2.2e-14]}, "kT = 10 eV": {"value": 9.4e-14, "with_the_methods'_highest_and_lowest_ionisation_energies": [9.4e-14, 1e-13]}}, "on_G₀W₀'s_levels": {"G₀W₀_levels_[binding_eV,kinetic_eV,electrons,make-up]": [[10.7, 21.1, 4, "98% Br 4p"], [11.1, 17.1, 4, "98% Br 4p"], [11.7, 19.9, 2, "97% Br 4p"], [12.6, 23.8, 2, "62% Br 4p, 29% Cd 5s"], [19.2, 94.4, 2, "86% Cd 4d"], [19.5, 105.5, 8, "99% Cd 4d"], [23.8, 13.9, 2, "99% Br 4s"], [24.2, 17.1, 2, "85% Br 4s"], [76.1, 82.6, 6, "100% Cd 4p", "DFT's"], [116.4, 55.8, 2, "100% Cd 4s", "DFT's"]], "BEB_cross_section_Å²": {"12 eV": 0.673, "15 eV": 2.9, "20 eV": 5.87, "30 eV": 9.77, "50 eV": 12.5, "70 eV": 12.8, "100 eV": 12.2, "200 eV": 9.5, "500 eV": 5.58, "1000 eV": 3.39}, "its_peak": {"eV": 65, "Å²": 12.8}, "BEB_rate_coefficient_for_Maxwellian_electrons_m³_per_s": {"kT = 2 eV": 4.1e-16, "kT = 3 eV": 3.4e-15, "kT = 5 eV": 2.1e-14, "kT = 10 eV": 1e-13}, "agreement": "Its first level, at 10.68 eV, is 1% below ωB97M-V's vertical ionisation energy without its spin–orbit shift. Its peak is 8% above that on Hartree–Fock's levels, and its rate at kT = 3 eV is 9% above theirs."}, "in_ωB97M-V": {"dipole_moment_D": 0.0, "mean_polarisability_Å³": 11.2}, "atoms_in_ωB97X-D3(BJ)_Å": "Cd 0.000 0.000 0.000; Br -2.033 0.448 1.176; Br 2.033 -0.449 -1.175", "run_times": ["ωB97X-D3(BJ) relaxations of a neutral species, with its vibrations, and its single points in four functionals and with spin–orbit coupling, and its ions at that structure, its Hartree–Fock orbitals and its dipole in small fields, in PySCF (3 atoms): 347 s on 4 vCPUs (AMD EPYC).", "ωB97X-D3(BJ) single points of a neutral and its cation, with the neutral's Hartree–Fock orbitals and G0W0 levels, in PySCF (3 atoms): 43 s on 4 vCPUs (AMD EPYC)."]}